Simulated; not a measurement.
{"formula": "La2Se2S", "space_group": "Cmc2_1", "property": "surface energy and band edges", "of": {"face": "(0 1 0)", "termination": "Se, with La at 0.36 Å beneath it as cut"}, "method": {"name": "r²SCAN+rVV10 on a slab, with HSE06 for the band edges that are marked so", "program": "dft", "known_error": "In our tests on ten faces, ionisation energies were on average 0.4 eV off in HSE06 and 0.8 in r²SCAN, and up to 1.1 and 1.7 too low (MgO), and seven faces' affinities 0.3 and 0.4 eV off on average, and up to 0.9 and 1.2; the surface energy is untested."}, "notes": ["The cut breaks 12.7 La–Se (3.03 Å) and 6.3 La–S (3.04 Å) bonds per nm², for the two new faces together.", "The slab is bare and stoichiometric. A learned potential (PET-OMat) chose its cut and starting positions, from which r²SCAN+rVV10 relaxed it, with its middle held. A reconstruction may have been missed.", "The remaining notes are on the crystal's structure and ground state.", "The gap in r²SCAN+rVV10 is typically 20 to 30% too narrow, by our tests."], "values": {"surface_energy_J_per_m2": 0.9, "ionisation_energy_eV": 5.87, "electron_affinity_eV": 4.68, "ionisation_energy_hse06_eV": 6.12, "electron_affinity_hse06_eV": 4.57, "gap_at_face_eV": 1.19, "tensile_surface_stress_averaged_over_directions_N_per_m": -1.0, "outer_atoms_move_out_from_slab_middle_A": {"Se": -0.07}}, "structure": {"cell": {"a": 4.279, "b": 17.675, "c": 7.38}, "sites": [["La", "4a", 0, 0.0532, 0], ["La", "4a", 0, 0.3154, 0.029], ["Se", "4a", 0, 0.3082, 0.4695], ["Se", "4a", 0, 0.4671, 0.2047], ["S", "4a", 0, 0.1095, 0.3643]], "relaxed_in": "r²SCAN+rVV10", "starting_structure": "a calculated one from the Alexandria database", "slab": {"atoms": 30, "thickness_A": 26.5, "surface_cell": {"a": 4.28, "b": 7.38, "gamma": 90.0}}}, "ground_state": {"method": "r²SCAN+rVV10", "program": "dft", "energy_above_hull_meV_per_atom": 80, "magnetic_order": "none"}, "run_times": {"this_property": ["The learned potential PET-OMat, first guess at the structure, which DFT may not use (10 atoms): 8 s on 4 vCPUs (AMD EPYC).", "The learned potential PET-OMat, screening and relaxations of candidate slabs, 4 runs (at most 128 atoms): from 30 s (1 face) to 5.4 min (13 faces) on 16 vCPUs, summing to 9.6 min.", "r²SCAN+rVV10 single point, 7 runs (cell with vacuum): from 16 s (30 atoms, 15 k-points) to 87 s (80 atoms, 6 k-points) on 16 vCPUs (Intel Xeon), summing to 7.0 min.", "r²SCAN+rVV10 single point, 8 runs: from 15 s (10 atoms, 45 k-points) to 80 s (50 atoms, 2 k-points, cell with vacuum) on 4 vCPUs (Intel Xeon), summing to 4.3 min.", "r²SCAN+rVV10 relaxation in a fixed cell, 5 runs (cell with vacuum): from 19 s (20 atoms, 12 k-points, 5 steps) to 1.8 min (60 atoms, 4 k-points, 7 steps) on 16 vCPUs (Intel Xeon), summing to 6.0 min.", "r²SCAN+rVV10 single point with band energies, 2 runs (cell with vacuum): 2.6 min (30 atoms, 15 k-points, bands at 26 k-points) and 9.9 min (80 atoms, 6 k-points, bands at 14 k-points) on 16 vCPUs (Intel Xeon).", "r²SCAN+rVV10 single point with band energies, 2 runs (10 atoms, bands at 1 k-point): 10 s (36 k-points) and 17 s (80 k-points) on 4 vCPUs (Intel Xeon).", "HSE06 single point (10 atoms, 80 k-points): 30 s on 16 vCPUs (AMD EPYC).", "HSE06 single point, 2 runs (cell with vacuum): 63 s (20 atoms, 6 k-points) and 88 s (50 atoms, 2 k-points) on 16 vCPUs (Intel Xeon).", "Together these used 11 vCPU-hours.", "These runs were for 5 cuts of its faces together."]}}